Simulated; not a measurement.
{"formula": "Tl2ZnCl4", "space_group": "P2_1/m", "property": "orbital make-up of the electronic states", "method": {"name": "r²SCAN+rVV10, with Löwdin's projections of the states", "program": "our DFT code", "known_error": "In our tests on 61 crystals, our DFT code and VASP agreed within 0.05 eV on a centre and 1 point on a share nine times in ten, but another choice of orbitals often changes a share by 10 to 60% of itself, and typically moves a centre by 0.1 eV, or by 0.3 for an early metal's d and 0.7 for a metal's p."}, "notes": ["Our DFT code projects the states on free atoms' orbitals, made orthogonal by Löwdin's method, and our own script averages over energy, so counts and shares are approximate.", "A shell's centre is the mean energy of the middle 80% of its filled states, over all its element's atoms, and its marks are the means around their 10% and 90% points. Its count includes its share of the bonds, so a formally empty shell has one too.", "In our tests against measurement (in arXiv:1505.05245 and arXiv:2007.11150), r²SCAN put the d states of Zn and Cd 1.6 to 3.2 eV too high.", "Energies are from the valence-band top, and states are counted down to −17 eV. A shell may have gaps between its marks, so its centre is a mean and needn't be a level. Weight in a distant band can pull a mark far out, and the centre too.", "The shares of the highest filled and the lowest empty state are means over any states that are degenerate with them. Those within 0.3 eV can differ, since a flatter band nearby can outweigh that state.", "The rest of the states lies in shells that aren't named, such as most elements' outer s, or in no orbital, as between the atoms. Most metals' empty p shells aren't projected on, so their neighbours' counts and shares take in part of that weight.", "These states are calculated without spin–orbit coupling, which would split Tl 6p.", "The remaining notes are on the crystal's structure and ground state.", "Without spin–orbit coupling, the gap in r²SCAN+rVV10 of a halide of Tl or Pb is typically about 10% too narrow.", "With spin–orbit coupling a gap in r²SCAN+rVV10 is usually too narrow, so it needn't be nearer the real one than the gap without."], "values": {"filled_shells": {"Tl 6s": {"electrons_per_atom": 2.0, "centre_eV": -2.89, "lower_mark_eV": -4.6, "upper_mark_eV": -0.4}, "Tl 6p": {"electrons_per_atom": 0.7, "centre_eV": null, "lower_mark_eV": null, "upper_mark_eV": -1.2}, "Zn 3d": {"electrons_per_atom": 10.0, "centre_eV": -5.36, "lower_mark_eV": -5.5, "upper_mark_eV": -3.9}, "Cl 3p": {"electrons_per_atom": 5.5, "centre_eV": -1.8, "lower_mark_eV": -4.2, "upper_mark_eV": -0.6}}, "shares_within_0.3_eV_of_the_valence_band_top_percent": {"Cl 3p": 66, "Tl 6s": 30, "Zn 3d": 2, "Tl 6p": 1, "the rest": 1}, "shares_within_0.3_eV_of_the_conduction_band_bottom_percent": {"Tl 6p": 82, "Cl 3p": 6, "Tl 6s": 1, "the rest": 11}, "shares_of_the_highest_filled_state_percent": {"Cl 3p": 65, "Tl 6s": 32, "Tl 6p": 1, "Zn 3d": 1, "the rest": 1}, "shares_of_the_lowest_empty_state_percent": {"Tl 6p": 84, "Cl 3p": 4, "the rest": 11}}, "structure": {"cell": {"a": 6.57, "b": 6.9, "c": 9.13, "beta": 110.52}, "sites": [["Tl", "2e", 0.1876, 0.25, 0.028], ["Tl", "2e", 0.3138, 0.25, 0.5897], ["Zn", "2e", 0.8052, 0.25, 0.2238], ["Cl", "2e", 0.5685, 0.25, 0.3503], ["Cl", "2e", 0.636, 0.25, 0.9591], ["Cl", "4f", -0.0306, 0.0074, 0.7085]], "relaxed_in": "r²SCAN+rVV10", "starting_structure": "a calculated one from the Open Quantum Materials Database"}, "ground_state": {"method": "r²SCAN+rVV10", "program": "our DFT code", "energy_above_hull_meV_per_atom": 0, "magnetic_order": "none"}, "notes_on_the_results": {"notes": ["Part of Tl 6p lies far down, among the s bands, which pull its lower mark down to −14.3 eV, and can pull its centre too, which comes out at −4.79 eV, so neither is given as a value."]}, "run_times": {"this_property": ["Our DFT code, r²SCAN+rVV10 single point with density of states (14 atoms, 48 k-points, 504-point k-mesh for the density of states): 45 s on 16 vCPUs (Intel Xeon)."]}}